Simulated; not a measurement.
{"formula": "Hf2CoNiIr2Al2", "space_group": "P-4m2", "property": "relaxed structure and formation energy", "method": {"name": "r²SCAN", "program": "dft", "known_error": "On magnetic metals in our tests, it missed measured formation enthalpies by 0.08 eV per atom and volumes by 2% on average. Its competing phases and elements may have used any of our builds. Put on one zero, their energies agreed within 0.13 meV per atom in nine of ten, but about one magnetic run in fifty ended in another state."}, "notes": ["A learned potential took the relaxation's first steps, and DFT finished it. No distortion of lower symmetry was looked for, except any that an order of spins or orbitals brings, so the crystal may be unstable against one.", "The values with spin–orbit coupling rest on a further run, with no atom moved and the spins started along c. All the others leave it out.", "The hull is built from a list of measured and predicted phases of these elements, in the same method. Most of those were relaxed by a learned potential and then loosely by DFT, which in a few left the potential's cell as it was.", "In our tests the cohesive energies of 22 transition metals missed by 0.4 eV per atom on average, and a compound carries its elements' errors in proportion.", "The states at the Fermi level are averaged over about 0.1 eV.", "A label such as Ir1 counts that element's sites, in the structure's order.", "Our list of phases has no other structure of this formula, so none was compared.", "r²SCAN puts the magnetic metals Cr, Fe and Co too low in energy beside many of their compounds, so one that has been made can seem unstable, most of all where that element is among its competing phases. In our tests, the formation energies of CoSb, Co₂P, Zr₂Co, HfCo₂, FeGe, FeSi and Cr₃Si lay about 0.1 to 0.2 eV per atom above measured ones, but those of Pt's alloys with Cr or Fe (CrPt₃, FePt, FePt₃ and Fe₃Pt) lay about as far below.", "r²SCAN can give a metal moments that are too large, or that the real one lacks, and can choose the wrong order."], "values": {"formation_energy_eV_per_atom": -0.857, "energy_above_hull_meV_per_atom": 8, "cohesive_energy_eV_per_atom": 6.3, "band_gap_eV": 0.0, "states_at_fermi_level_per_eV_per_atom": 0.41, "unenhanced_sommerfeld_coefficient_mJ_per_K2_per_mol_of_atoms": 0.97, "density_g_per_cm3": 12.76, "volume_Å3_per_atom": 14.85, "magnetic_order": "antiferromagnetic", "kind_of_order_is_decided_in_this_method": true, "net_moment_μB_per_formula_unit": 0.0, "formation_energy_with_spin_orbit_eV_per_atom": -0.856, "band_gap_with_spin_orbit_eV": 0.0, "states_at_fermi_level_with_spin_orbit_per_eV_per_atom": 0.4, "dimensions_of_bonding": 3, "is_polar": false, "nearest_neighbours_Å": {"Co–Al": 2.67, "Ir–Al": 2.67, "Hf–Ir": 2.68, "Hf–Ni": 2.68}, "neighbours": {"Hf": "2 Ni at 2.68 Å, 4 Ir at 2.68 Å, 2 Co at 2.68 Å and 6 Al (1 at 3.09 and 5 at 3.10 Å)", "Co": "4 Al at 2.67 Å, 4 Hf at 2.68 Å and 6 Ir (2 at 3.09 and 4 at 3.10 Å)", "Ni": "4 Hf at 2.68 Å, 4 Al at 2.69 Å and 6 Ir (2 at 3.09 and 4 at 3.10 Å)", "Ir1": "4 Al at 2.67 Å, 4 Hf at 2.68 Å, 2 Ni at 3.09 Å and 4 Co at 3.10 Å", "Ir2": "4 Hf at 2.68 Å, 4 Al at 2.69 Å, 2 Co at 3.09 Å and 4 Ni at 3.10 Å", "Al": "2 Co at 2.67 Å, 4 Ir (2 at 2.67 and 2 at 2.69 Å), 2 Ni at 2.69 Å and 6 Hf (1 at 3.09 and 5 at 3.10 Å)"}, "lowest_mixture_of_other_formulas": [{"formula": "HfCoIrAl", "space_group": "F-43m", "share_of_atoms": 0.5, "formation_energy_eV_per_atom": -0.865, "structure_is_from": "OQMD"}, {"formula": "NiAl", "space_group": "Pm-3m", "share_of_atoms": 0.25, "formation_energy_eV_per_atom": -0.676, "structure_is_from": "the Materials Project"}, {"formula": "HfIr", "space_group": "Cmcm", "share_of_atoms": 0.25, "formation_energy_eV_per_atom": -1.053, "structure_is_by_analogy": true}], "energy_above_that_mixture_meV_per_atom": 8}, "structure": {"cell": {"a": 4.382, "c": 6.187}, "sites": [["Hf", "2g", 0, 0.5, 0.2509], ["Co", "1a", 0, 0, 0], ["Ni", "1c", 0.5, 0.5, 0.5], ["Ir", "1b", 0.5, 0.5, 0], ["Ir", "1d", 0, 0, 0.5], ["Al", "2g", 0, 0.5, 0.7522]], "relaxed_in": "r²SCAN", "before_relaxation": {"source": "a calculated one from the Open Quantum Materials Database", "space_group": "P-4m2", "cell": {"a": 4.394, "c": 6.219}, "sites": [["Hf", "2g", 0, 0.5, 0.2502], ["Co", "1a", 0, 0, 0], ["Ni", "1c", 0.5, 0.5, 0.5], ["Ir", "1b", 0.5, 0.5, 0], ["Ir", "1d", 0, 0, 0.5], ["Al", "2g", 0, 0.5, 0.75]]}}, "notes_on_the_results": {"notes": ["The formation energy is relative to hcp Hf, ferromagnetic fcc Co (lower in r²SCAN than its usual form), ferromagnetic fcc Ni, fcc Ir and fcc Al."]}, "run_times": {"relaxation_and_ground_state": ["The learned potential PET-OMat, first guess at the structure, which DFT may not use (8 atoms): 7 s on 4 vCPUs (AMD EPYC).", "r²SCAN single point, 7 runs: from 15 s (8 atoms, 256 k-points, light settings) to 71 s (8 atoms, 720 k-points, spin-polarised) on 4 vCPUs (Intel Xeon), summing to 4.8 min.", "r²SCAN single point, 4 runs (spin-polarised): from 26 s (16 atoms, 128 k-points, light settings) to 72 s (32 atoms, 64 k-points, light settings) on 16 vCPUs (Intel Xeon), summing to 3.0 min.", "r²SCAN relaxation (8 atoms, 288 k-points, spin-polarised, 5 steps): 27 s on 16 vCPUs (Intel Xeon).", "r²SCAN single point with band energies (16 atoms, 360 k-points, bands at 100 k-points, spin-polarised): 83 s on 16 vCPUs (Intel Xeon).", "r²SCAN single point with density of states (16 atoms, 5×5×5 k-mesh, 10×10×10 k-mesh for the density of states, spin-polarised): 56 s on 16 vCPUs (Intel Xeon).", "r²SCAN+SOC single point with density of states (16 atoms, 5×5×5 k-mesh, 10×10×10 k-mesh for the density of states): 59 s on 16 vCPUs (Intel Xeon).", "Together these used 2.1 vCPU-hours."]}}